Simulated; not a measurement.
{"formula": "La2Zn3Ga4Sn", "space_group": "P-4m2", "property": "optical response and colour of a metal", "method": {"name": "r²SCAN", "program": "dft", "known_error": "In our tests on 21 metals, its reflectance near 633 nm missed the measured one by 4 percentage points in the median, but by 19 to 28 in copper, TiN and AuAl₂, and in an earlier test by 38 in VN."}, "notes": ["The spectrum is that of independent particles, without local fields or spin–orbit coupling. The free electrons' damping isn't calculated, but taken as 0.1 eV. The transitions between bands are smeared by 0.1 eV, and their lifetimes, which would smooth peaks and dips, are left out.", "A reflectance is a flat surface's at normal incidence, and the colour is that of its mirror reflection in daylight. They and ε are means over polarisations. The film is free-standing and has that mean ε, and the sunlight is AM1.5G. The sphere is far smaller than the wavelength, and a value for a range is a mean over photon energy.", "r²SCAN misplaces the f levels of La, so the transitions from or to them are unreliable.", "The lowest plasmon is taken as the first energy at which ε₁ rises through zero with an ε₂ under 2, or under 5 if that zero is sharp. The strongest peak of energy loss can lie far higher. Over 8 eV ε₁ often grazes zero, so the plasmon can be many eV wide, and another zero could have counted. Its energy hasn't been tested against measurement.", "The remaining notes are on the crystal's structure and ground state.", "r²SCAN puts grey tin, the reference for Sn, about 0.1 eV per atom too far below white tin, the metal (against the real difference in Mehl et al., arXiv:2010.07168). So a metal's formation energy can be about 0.1 eV too high for each Sn atom, as our fit to measured intermetallics also finds, with a wide scatter. That changes its energy above the hull only where elemental Sn is a competing phase."], "structure": {"cell": {"a": 4.396, "c": 10.67}, "sites": [["La", "2g", 0, 0.5, 0.2611], ["Zn", "1a", 0, 0, 0], ["Zn", "2g", 0, 0.5, 0.6235], ["Ga", "1c", 0.5, 0.5, 0.5], ["Ga", "1d", 0, 0, 0.5], ["Ga", "2g", 0, 0.5, 0.8515], ["Sn", "1b", 0.5, 0.5, 0]], "relaxed_in": "r²SCAN", "starting_structure": "a calculated one from the Alexandria database"}, "values": {"unscreened_plasma_energy_of_free_electrons_eV": 3.11, "least_unscreened_plasma_energy_over_polarisations_eV": 1.9, "polarisation_of_plasmon_and_onset": "across c", "lowest_plasmon_eV": 13.02, "interband_onset_eV": null, "reflectance_percent": {"450 nm": 61, "550 nm": 59, "633 nm": 61, "650 nm": 61}, "permittivity_at_633_nm": {"ε1": -3.2, "ε2": 28}, "interband_ε2": {"0.5 eV": 95, "0.75 eV": 56, "1 eV": 45, "1.25 eV": 40, "1.5 eV": 32, "2 eV": 27, "3 eV": 18, "5 eV": 7.5}, "plasmonic_quality_−ε1/ε2_at_633_nm": 0.11, "colour_CIELAB": {"L*": 82, "a*": 2, "b*": -1, "C*": 2}, "sunlight_absorbed_by_an_opaque_piece_percent": 36, "daylight_through_a_10_nm_film_percent": 17, "width_of_hyperbolic_range_eV": 0.0, "absorption_of_a_small_sphere_in_water_um2_per_um3": {"400 to 700 nm": 11, "700 to 1350 nm": 4.0}, "mean_interband_ε2_from_800_to_2500_nm": 49}, "ground_state": {"method": "r²SCAN", "program": "dft", "energy_above_hull_meV_per_atom": 51, "magnetic_order": "none"}, "notes_on_the_results": {"notes": ["The free electrons' plasma energy is 3.11 eV (3.6 across c and 1.9 along c). The plasmon is given for light polarised across c, where the crystal conducts best. With the transitions between bands, the lowest plasmon lies at 13.02 eV, where that polarisation's ε₁ rises through zero and ε₂, with the free electrons' part, is 0.30.", "For light polarised across c, the ε₂ of the transitions between bands is already over 1 at 0.3 eV, the lowest energy that is looked at, so no onset is given. A clear window, in which it stays under 1 just above the plasmon, is looked for only where the plasmon lies under 5 eV.", "The absorption of a small sphere of it in water has no strong, clear peak between 0.5 and 5 eV, but rises to 65 μm² per μm³ by 5 eV. The sphere's plasmon needs ε₁ near −3.5 and a small ε₂.", "From 0.3 eV, the lowest energy that is looked at, to 1.70 eV, ε₁ is negative for one polarisation and positive for another. But to count as hyperbolic it has to be larger in size than ε₂ in both, and no such range is 0.05 eV wide. Within that stretch it comes nearest at 0.68 eV, where ε is −37 + 65i across c and 27 + 56i along c."]}, "run_times": {"this_property": ["r²SCAN single point with independent-particle optics (10 atoms, 294 k-points, 147-point k-mesh for the optics, 147 bands, k·p interpolation between the k-points): 75 s on 4 vCPUs (AMD EPYC)."]}}